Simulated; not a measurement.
{"material": "amorphous SiO₂/largely crystalline HfO₂ with an oxide layer of 75% Zr and 25% Dy", "family": "dipole layers between amorphous silica and largely crystalline hafnia", "design": {"dopant": "Dy", "codopant": "Zr", "share": 75}, "added_cations_1e14_per_cm2": {"Dy": 1.81, "Zr": 5.44}, "method": "Learned potentials made this structure. NEP89 quenched the two films, and PET-MAD relaxed them, and then, with every mass set to 25 u, melted the middle of the stack at 5000 K, held it at 3200 K for 4.5 ps, cooled it to 1400 K in 9 ps and then to 100 K, and relaxed it. r²SCAN in our DFT code at 500 eV (PAW, Γ point, dipole correction) then relaxed it for up to 12 steps, towards 0.12 eV/Å. Atoms tagged 0 stayed where the potentials put them, and those tagged 2 moved as one body. The undoped stacks' and crystalline oxides' values were calculated beforehand in our DFT code, with the same PAW files. A threshold shift is the vacuum step of a blank, which is the same stack with a layer of HfO₂, less this stack's. The learned potential is poor for open 4f shells, so it melted Y in place of Dy, and only the DFT relaxation tells the two apart. There Dy is trivalent, with its 4f electrons held in the core, so their levels are left out of the gap.", "check_against_measurements": "This method missed its check: for six elements, differences between mean shifts were 0.32 V off, where 0.25 was allowed and predicting no change gives 0.44. That supports a large change's direction, and not its size. The other quantities are unchecked. Measured with Dy alone, in other stacks: about −0.25 V from a 1 nm cap, of which an unknown share reached the interface (Van Elshocht et al., Journal of Vacuum Science and Technology B 27, 209, 2009). No measured shift was compared for Zr.", "limits": "There is no silicon channel, gate metal or fixed charge, and the layer was put at the interface by hand. The potentials have no explicit long-range electrostatics. PET-MAD's energies favour large dipoles more than r²SCAN's do, so it probably exaggerates differences between layers. The slab's free faces can set its gap. The melt's height is fixed by an assumed volume for each oxide, which the added thickness mostly repeats.", "note": "This is one small glass. Its step scatters from glass to glass by 0.6 to 1.2 V, depending on the layer, so only the mean of many is a prediction. A state's shares are as our DFT code divides it among the atoms, and another division would give other shares.", "caution": "Some of these results are doubtful; see the notes after them.", "zero_of_the_shifts": "The blank only adds HfO₂ to HfO₂, which should shift nothing, yet its vacuum step lies 0.26 ± 0.05 V from that of the stack with no layer, for an unknown cause. So the zero of these shifts is unsure by about that much, and those from the blank were mostly more negative than the measured ones. This layer's mean shift is negative from the blank and positive from the stack with no layer, so the calculation doesn't show which way it moves a threshold.", "threshold_shift_of_all_cells_V": {"mean": -0.199, "standard_error": 0.063, "cells": 128, "mean_from_the_stack_with_no_layer": 0.065}, "r2SCAN": {"vacuum_step_hafnia_less_silica_eV": -2.024, "slab_gap_eV": 4.316, "highest_filled_state_shares": {"Si": 0.0, "O": 0.95, "Hf": 0.02, "Dy": 0.0, "Zr": 0.02}, "lowest_empty_state_shares": {"Si": 0.0, "O": 0.34, "Hf": 0.13, "Dy": 0.0, "Zr": 0.52}, "threshold_shift_V": 0.33, "largest_force_left_eV_per_angstrom": 0.03, "dopants": {"Dy": {"effective_coordination_number": 5.26, "oxygen_bond_angstrom": 2.267, "share_of_its_oxygens_on_Si": 0.73, "share_of_its_oxygens_on_Hf": 0.27}, "Zr": {"effective_coordination_number": 5.01, "oxygen_bond_angstrom": 2.06, "share_of_its_oxygens_on_Si": 0.41, "share_of_its_oxygens_on_Hf": 0.41}}, "Si_O_Si_bridges": 42, "oxygens_on_one_Si": 12, "O_O_bonds": 0}, "structure_from_the_learned_potentials": {"cell_angstrom": [10.5, 10.5, 29.0], "elements": "Si O O O O O Si O O O O O Si Si O Si O O O Si O O O Si O Si Si Si O O Si Si O Si Si Si O O O Si Si O Si O O Si O O O O O Si O Si O O O O Si O Si O Si O O O O O O O O O O O O O O O Hf Hf O O O O O Hf Hf Hf Hf O O O O O O O Hf O Hf Hf O Hf O Hf Hf O O O O O Hf O O O O O O Hf O O O Hf O O Hf Hf O Hf O O Hf O Hf Hf O Hf O O O O O O Hf Hf O O Dy O Dy Zr Zr O Zr O Zr O O O O O Zr O O O Zr O O", "tags": "11011111001111111000010010000111011000100000100000101010101000101110011111122212122121211121221121222221222111211212211212111112221221221112221111111111111111111111111", "positions_angstrom": [[9.26, 2.676, 11.17], [2.795, 6.252, 13.397], [5.498, 1.942, 7.672], [3.606, 8.2, 9.723], [9.034, 4.244, 10.82], [4.978, 10.112, 11.181], [2.608, 6.973, 9.296], [9.52, 8.073, 13.794], [8.62, 5.064, 6.573], [3.021, 6.167, 7.879], [2.928, 0.945, 12.324], [4.318, 2.993, 14.31], [4.989, 8.568, 10.5], [4.603, 3.52, 12.824], [3.347, 4.038, 11.96], [8.275, 1.75, 15.312], [6.804, 5.605, 10.965], [2.45, 4.68, 5.67], [6.457, 4.384, 7.902], [3.416, 8.642, 6.134], [3.221, 0.674, 7.312], [8.416, 5.974, 8.987], [1.993, 8.897, 6.93], [6.089, 3.212, 6.85], [7.664, 9.187, 12.241], [8.752, 9.887, 7.195], [2.376, 6.126, 6.364], [6.188, 8.374, 7.685], [5.011, 3.895, 5.847], [3.786, 1.523, 9.774], [2.419, 5.379, 12.068], [4.117, 1.046, 11.281], [9.232, 0.253, 5.895], [8.375, 5.675, 10.562], [8.385, 7.838, 12.676], [0.744, 7.982, 7.456], [3.233, 3.182, 7.665], [9.786, 8.64, 7.367], [1.128, 7.585, 8.989], [7.53, 5.58, 7.689], [8.826, 3.444, 6.474], [0.48, 1.343, 7.513], [0.002, 1.269, 5.953], [3.533, 9.895, 5.103], [2.556, 6.055, 10.611], [3.462, 3.5, 6.066], [7.404, 2.807, 6.002], [4.726, 8.61, 7.067], [8.807, 0.345, 8.514], [3.287, 2.171, 5.159], [7.312, 2.57, 14.294], [3.953, 1.818, 8.214], [7.952, 1.786, 11.252], [2.821, 0.724, 5.706], [0.895, 4.876, 12.219], [9.991, 2.781, 5.546], [5.181, 2.171, 11.965], [9.069, 2.975, 8.016], [6.089, 6.217, 12.264], [6.768, 6.92, 7.266], [9.789, 1.638, 8.573], [0.836, 6.633, 6.526], [0.353, 3.845, 13.334], [7.237, 9.408, 7.021], [5.182, 7.455, 11.696], [10.268, 1.999, 10.064], [9.976, 2.692, 12.628], [3.229, 7.18, 5.453], [1.272, 0.677, 5.192], [8.965, 6.894, 11.465], [1.565, 3.01, 14.086], [6.116, 8.532, 9.319], [1.019, 5.254, 19.995], [8.964, 5.263, 20.246], [4.453, 0.347, 14.826], [10.067, 5.297, 23.848], [2.01, 5.302, 23.887], [7.578, 3.554, 22.079], [2.392, 1.79, 18.407], [0.862, 0.047, 23.467], [8.97, 1.888, 20.277], [10.104, 3.546, 21.89], [2.011, 8.796, 23.887], [6.398, 3.577, 18.146], [4.811, 5.308, 23.828], [10.339, 0.016, 19.763], [3.442, 8.801, 22.352], [10.344, 3.563, 19.82], [2.439, 5.312, 18.501], [3.698, 8.808, 20.171], [4.813, 1.808, 23.83], [4.011, 10.446, 18.006], [10.104, 7.048, 21.891], [4.853, 7.053, 21.87], [0.958, 1.8, 19.908], [6.211, 1.625, 19.72], [8.695, 5.304, 22.375], [3.792, 6.975, 18.27], [8.694, 1.804, 22.374], [0.862, 7.049, 23.469], [7.58, 7.056, 22.079], [6.103, 0.056, 23.462], [4.812, 8.806, 23.826], [2.372, 8.705, 18.485], [0.863, 3.548, 23.469], [2.324, 0.048, 22.069], [4.852, 3.552, 21.874], [3.702, 3.544, 18.251], [6.253, 5.328, 19.936], [3.74, 5.271, 20.199], [6.104, 3.555, 23.462], [7.238, 1.619, 16.593], [4.87, 7.867, 14.916], [7.252, 5.306, 23.892], [3.686, 1.737, 20.14], [2.326, 3.552, 22.072], [10.067, 8.805, 23.846], [8.005, 8.691, 18.153], [8.722, 0.14, 18.452], [2.013, 1.798, 23.886], [8.996, 3.592, 18.279], [6.104, 7.056, 23.459], [2.132, 5.241, 16.373], [1.26, 10.368, 14.61], [5.176, 7.064, 19.684], [7.712, 5.26, 18.457], [1.342, 10.487, 18.234], [3.443, 1.801, 22.355], [7.254, 1.808, 23.897], [7.576, 0.058, 22.08], [5.045, 3.568, 19.727], [7.251, 8.807, 23.892], [3.442, 5.303, 22.354], [5.004, 10.498, 19.806], [2.323, 7.051, 22.067], [8.694, 8.807, 22.373], [8.957, 8.734, 20.145], [1.147, 3.54, 18.124], [1.258, 7.041, 18.269], [4.851, 0.054, 21.873], [10.071, 1.798, 23.843], [10.102, 0.045, 21.888], [10.35, 7.023, 19.792], [7.8, 1.951, 18.534], [5.498, 4.895, 13.01], [2.831, 8.472, 16.366], [5.92, 3.529, 15.86], [9.726, 2.171, 15.883], [7.011, 0.694, 12.703], [4.657, 9.497, 16.15], [6.461, 6.842, 15.815], [6.619, 8.924, 16.528], [2.657, 1.24, 14.349], [6.239, 8.945, 19.473], [10.0, 9.565, 15.005], [2.259, 1.982, 16.345], [0.962, 8.791, 20.03], [8.993, 6.888, 18.287], [10.275, 4.58, 14.639], [8.475, 0.326, 14.504], [0.814, 3.502, 16.03], [7.464, 5.165, 16.271], [7.152, 6.847, 13.393], [9.463, 8.898, 16.716], [3.217, 6.63, 15.325], [4.887, 5.559, 15.842], [6.494, 6.906, 17.955]]}, "structure_after_r2SCAN": {"cell_angstrom": [10.5, 10.5, 29.0], "elements": "Si O O O O O Si O O O O O Si Si O Si O O O Si O O O Si O Si Si Si O O Si Si O Si Si Si O O O Si Si O Si O O Si O O O O O Si O Si O O O O Si O Si O Si O O O O O O O O O O O O O O O Hf Hf O O O O O Hf Hf Hf Hf O O O O O O O Hf O Hf Hf O Hf O Hf Hf O O O O O Hf O O O O O O Hf O O O Hf O O Hf Hf O Hf O O Hf O Hf Hf O Hf O O O O O O Hf Hf O O Dy O Dy Zr Zr O Zr O Zr O O O O O Zr O O O Zr O O", "tags": "11011111001111111000010010000111011000100000100000101010101000101110011111122212122121211121221121222221222111211212211212111112221221221112221111111111111111111111111", "positions_angstrom": [[9.153, 2.491, 11.14], [2.71, 5.953, 13.318], [5.498, 1.942, 7.672], [3.564, 8.096, 9.762], [8.887, 4.047, 10.803], [4.968, 9.973, 11.168], [2.554, 6.9, 9.3], [9.497, 7.866, 13.712], [8.62, 5.064, 6.573], [3.021, 6.167, 7.879], [2.856, 0.749, 12.19], [4.241, 2.762, 14.198], [4.968, 8.434, 10.492], [4.544, 3.33, 12.732], [3.302, 3.823, 11.832], [8.219, 1.361, 15.146], [6.745, 5.508, 10.87], [2.45, 4.68, 5.67], [6.457, 4.384, 7.902], [3.416, 8.642, 6.134], [3.221, 0.674, 7.312], [8.442, 5.907, 8.979], [1.993, 8.897, 6.93], [6.089, 3.212, 6.85], [7.6, 8.911, 12.106], [8.752, 9.887, 7.195], [2.376, 6.126, 6.364], [6.188, 8.374, 7.685], [5.011, 3.895, 5.847], [3.787, 1.436, 9.744], [2.33, 5.131, 11.966], [4.09, 0.895, 11.219], [9.232, 0.253, 5.895], [8.332, 5.509, 10.522], [8.365, 7.616, 12.604], [0.744, 7.982, 7.456], [3.233, 3.182, 7.665], [9.786, 8.64, 7.367], [1.104, 7.566, 8.99], [7.53, 5.58, 7.689], [8.826, 3.444, 6.474], [0.48, 1.343, 7.513], [0.002, 1.269, 5.953], [3.533, 9.895, 5.103], [2.451, 5.903, 10.558], [3.462, 3.5, 6.066], [7.404, 2.807, 6.002], [4.726, 8.61, 7.067], [8.807, 0.345, 8.514], [3.287, 2.171, 5.159], [7.246, 2.228, 14.179], [3.953, 1.818, 8.214], [7.882, 1.55, 11.132], [2.821, 0.724, 5.706], [0.826, 4.57, 12.132], [9.991, 2.781, 5.546], [5.153, 1.992, 11.907], [9.069, 2.975, 8.016], [6.032, 6.048, 12.194], [6.768, 6.92, 7.266], [9.789, 1.638, 8.573], [0.836, 6.633, 6.526], [0.288, 3.563, 13.268], [7.237, 9.408, 7.021], [5.137, 7.311, 11.678], [10.264, 1.936, 10.073], [9.813, 2.466, 12.618], [3.229, 7.18, 5.453], [1.272, 0.677, 5.192], [8.995, 6.654, 11.452], [1.49, 2.676, 13.97], [6.092, 8.462, 9.319], [1.014, 4.79, 19.838], [8.954, 4.782, 20.047], [4.463, 0.018, 14.656], [10.066, 4.806, 23.652], [2.009, 4.812, 23.691], [7.577, 3.064, 21.883], [2.392, 1.317, 18.237], [0.861, -0.443, 23.272], [8.965, 1.433, 20.084], [10.103, 3.056, 21.695], [2.01, 8.306, 23.691], [6.415, 3.125, 17.994], [4.81, 4.818, 23.633], [10.334, -0.453, 19.566], [3.441, 8.311, 22.157], [10.336, 3.098, 19.635], [2.442, 4.838, 18.347], [3.698, 8.335, 19.974], [4.812, 1.318, 23.635], [4.016, 10.009, 17.814], [10.103, 6.558, 21.695], [4.852, 6.563, 21.675], [0.951, 1.32, 19.726], [6.202, 1.154, 19.528], [8.694, 4.814, 22.179], [3.796, 6.497, 18.076], [8.693, 1.314, 22.179], [0.861, 6.559, 23.274], [7.579, 6.566, 21.884], [6.102, -0.434, 23.267], [4.81, 8.315, 23.631], [2.369, 8.242, 18.301], [0.862, 3.058, 23.274], [2.323, -0.442, 21.873], [4.85, 3.061, 21.678], [3.735, 3.061, 18.044], [6.244, 4.87, 19.747], [3.739, 4.782, 20.011], [6.103, 3.065, 23.266], [7.199, 1.181, 16.429], [4.848, 7.456, 14.755], [7.25, 4.816, 23.696], [3.676, 1.262, 19.957], [2.325, 3.061, 21.876], [10.066, 8.314, 23.651], [8.008, 8.221, 17.972], [8.688, -0.32, 18.3], [2.012, 1.307, 23.691], [9.017, 3.13, 18.059], [6.103, 6.566, 23.264], [2.133, 4.78, 16.24], [1.297, 10.029, 14.458], [5.182, 6.608, 19.483], [7.711, 4.809, 18.266], [1.332, 10.023, 18.04], [3.442, 1.311, 22.159], [7.253, 1.317, 23.701], [7.575, -0.433, 21.885], [5.048, 3.095, 19.54], [7.25, 8.317, 23.697], [3.441, 4.813, 22.159], [5.006, 10.03, 19.616], [2.322, 6.561, 21.872], [8.693, 8.317, 22.178], [8.957, 8.249, 19.955], [1.169, 3.084, 17.998], [1.27, 6.567, 18.099], [4.85, -0.436, 21.678], [10.07, 1.308, 23.648], [10.101, -0.446, 21.692], [10.353, 6.552, 19.602], [7.798, 1.497, 18.353], [5.442, 4.705, 12.907], [2.835, 8.06, 16.213], [5.858, 3.124, 15.757], [9.705, 1.684, 15.707], [6.935, 0.418, 12.56], [4.662, 9.106, 15.938], [6.462, 6.428, 15.625], [6.602, 8.492, 16.351], [2.648, 0.929, 14.214], [6.239, 8.49, 19.303], [9.998, 9.332, 14.918], [2.222, 1.583, 16.195], [0.956, 8.327, 19.836], [9.011, 6.422, 18.086], [10.241, 4.26, 14.611], [8.388, -0.042, 14.311], [0.764, 3.105, 15.926], [7.426, 4.728, 16.104], [7.138, 6.607, 13.326], [9.467, 8.511, 16.571], [3.198, 6.219, 15.235], [4.884, 5.167, 15.73], [6.518, 6.476, 17.794]]}, "notes_on_the_results": {"known_limit": "Where our DFT code holds a lanthanide's 4f shell in the core, it uses pslibrary's PAW files with an added f projector. That projector was set by agreement with VASP, so a repeat in VASP isn't wholly independent. "}, "run_times": ["melt and quench of 2 cells with the learned potential PET-MAD, 64 runs (167 atoms): 2,020 to 5,222 s each on 4 vCPUs (AMD EPYC, Intel Xeon).", "r²SCAN relaxation in our DFT code, 128 runs (167 atoms): 122 to 805 s each on 16 vCPUs (AMD EPYC, Intel Xeon).", "HSE06 single point in our DFT code, 4 runs (167 atoms): 458 to 646 s each on 16 vCPUs (AMD EPYC)."]}